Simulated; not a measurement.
{"material": "amorphous WO₃", "defect": "Ta in place of W", "method": "These results are calculated by density functional theory, in the hybrid HSE06 unless a key names another functional. The film is modelled by 6 periodic cells, with no surface, which were chosen from 7 for a low energy and a wide gap. First the learned potential PET-MAD-S 1.6 quenched them from the melt at about 70 K/ps, with springs to keep hot anions from pairing. r²SCAN then aged each by keeping whichever of over 100 local disturbances lowered it, and r²SCAN+rVV10 relaxed it to zero stress. Plain r²SCAN then relaxed its atoms once more. Each site is a random W atom of a cell. The film only relaxes about the defect, and isn't melted or annealed with it, so an impurity that was there during growth may be bonded otherwise. Our plane-wave PAW DFT code relaxed each charge at fixed volume and spin, first in r²SCAN (500 eV) from distorted starts and from the neighbouring charges' structures, and then in HSE06 (450 eV) from the best of those, at Γ. Spin–orbit coupling and zero-point motion are left out. Charged cells have Kumagai and Oba's correction, and vertical levels that of Gake et al., both in our own code, with the film's dielectric constants from perturbation theory in r²SCAN, at Γ in one to three of its cells.", "known_error": "In our tests, mostly on vacancies, H and main-group guests in oxides and nitrides, a site's thermodynamic level in HSE06 moved by 0.05 eV in VASP at the same structures (root mean square), by 0.2 in a cell four times as large, and by 0.2 with 60% more starts, which moved a mean of six sites by 0.1. Most hardly moved, and a few by 1 eV or more. Those starts moved HSE06's vertical levels by 0.4 eV, and formation energies in both HSE06 and r²SCAN by 0.2, apart from two sites in Si₃N₄. Where we compared them, HSE06's gaps of such cells lay from about 1.5 eV under measured ones (SiO₂ and AlN) to about 1 over (Nb₂O₅), so whether a level near an edge is in a real film's gap isn't settled.", "check_against_measurements": "In HSE06, eleven vertical levels in amorphous oxides were 0.9 eV from measured absorption, photoemission and detrapping energies (root mean square), which misses our bar of 0.6, though an absorption also has the attraction that these leave out. The error in a change was 1.2 eV, against 2.1 for predicting none. HSE06's thermodynamic levels in two silicate glasses failed against redox potentials in melts: under 80% of pairs were in order, and changes were worse than predicting none. A melt compensates each charge and these cells don't, and the errors follow the defect's charge, by about 1 eV for each unit.", "definitions": "A level is the Fermi level at which two relaxed charges are equal in energy, whatever barrier lies between them. A vertical level keeps the atoms of its first charge, and has no attraction between electron and hole. Each method's edges are its own highest filled and lowest empty levels of the same cell with nothing added. They can be tail states, and they and the film's own traps can lie on the miscoordinated atoms that a fast quench leaves. U is the level at which a charge gains an electron less that at which it loses one. It is given only at sites where every carrier is on or beside the defect, and the spin on the Ta changes in both steps with no bond between anions made or broken, so its mean needn't be the difference of the mean levels. A carrier counts as spread if under about half of it lies in a sphere of 15 atoms' volume. So small a cell can't hold a shallow, hydrogen-like state. A state with no unpaired electron is spin-restricted. Each method has its own state of each charge, which is the lowest that it found, except that one with a spread carrier has to be 0.7 eV lower to count, and one with a carrier trapped elsewhere 0.5 eV. Charges that weren't tried can be lower, as the film itself can trap further carriers. A bond is any contact within 0.45 Å of the covalent radii's sum that no third atom bridges at over 80°. Formation energies have the Fermi level at the method's own valence edge, and exchange atoms with bcc Ta and bcc W. They leave out what the glass itself gained, where undoing the defect shows a gain. If the Ta held all the change, its formal valence would be the charge plus 6. An atom's spin or share is that in its Voronoi cell.", "charges_tried": ["0", "−1", "−2", "−3"], "site": "2 of 6", "place_angstrom": [3.34, 6.47, 12.02], "bonds_of_the_W_that_was_there_in_r2scan": "O at 1.69, O at 1.85, O at 1.90, O at 1.96, O at 1.99, O at 2.53 Å", "the_host_cells_atoms_by_number_of_bonds_in_r2scan": {"O": {"1": 19, "2": 58, "3": 4}, "W": {"5": 15, "6": 12}}, "structure_before_relaxing_made_from_the_r2scan_host": {"lattice_angstrom": [[9.794, -2.125, -1.981], [-2.135, 13.825, -0.435], [-2.049, -0.356, 15.87]], "positions_angstrom": {"O1": [0.78, 3.39, 9.56], "O2": [3.49, 8.09, 4.12], "O3": [7.04, 2.74, 9.49], "O4": [1.78, 6.83, 13.03], "O5": [-0.27, 7.88, 4.5], "O6": [2.2, 2.24, 11.39], "O7": [0.36, 8.74, 12.01], "O8": [5.17, 2.15, 13.73], "O9": [0.74, 8.05, 9.53], "O10": [2.7, 1.98, 8.86], "O11": [0.16, 4.12, 12.23], "O12": [7.6, 4.04, 3.63], "O13": [1.6, 5.73, 10.34], "O14": [3.06, 12.86, 13.17], "O15": [6.7, 0.85, 7.59], "O16": [-3.79, 3.27, 6.78], "O17": [1.76, 8.35, 6.34], "O18": [1.14, 0.55, 2.62], "O19": [4.11, 7.85, 7.88], "O20": [4.82, 11.45, 7.98], "O21": [-0.67, 11.83, 12.25], "O22": [6.52, 8.84, 3.23], "O23": [2.65, 3.65, 4.34], "O24": [5.3, 9.58, 9.91], "O25": [6.31, 9.47, 0.43], "O26": [5.66, 7.58, 5.26], "O27": [7.62, 1.53, 2.69], "O28": [-0.51, 7.17, 7.31], "O29": [4.57, 9.78, -1.5], "O30": [6.61, 11.49, 11.21], "O31": [6.63, 1.05, 11.46], "O32": [2.16, 10.66, 11.9], "O33": [4.09, 12.03, 10.43], "O34": [2.71, 9.66, 9.32], "O35": [6.29, 10.6, 5.08], "O36": [6.04, -1.4, 5.83], "O37": [7.24, 10.96, 8.69], "O38": [0.91, 2.49, 6.71], "O39": [-0.95, 12.37, 6.04], "O40": [4.49, 6.76, 13.22], "O41": [4.12, 0.53, 11.91], "O42": [4.49, 6.75, 10.45], "O43": [-1.43, 12.28, 0.73], "O44": [1.27, 5.13, 7.83], "O45": [3.73, 10.32, 1.22], "O46": [3.11, 4.63, 12.0], "O47": [-1.84, 11.45, 8.54], "O48": [4.05, 9.77, 6.14], "O49": [-1.33, 9.64, 6.51], "O50": [4.67, 7.76, 1.75], "O51": [3.35, -2.22, 14.69], "O52": [6.8, 6.34, 3.0], "O53": [5.23, 2.81, 2.49], "O54": [-1.17, 12.67, 15.07], "O55": [3.34, 6.13, 5.99], "O56": [4.64, 10.45, 12.72], "O57": [8.07, -0.23, 9.7], "O58": [1.12, 7.19, -2.17], "O59": [-1.34, 3.92, 7.62], "O60": [4.84, 0.87, 9.53], "O61": [8.77, 12.58, -2.27], "O62": [6.22, 11.8, -0.82], "O63": [7.95, -0.48, 4.18], "O64": [2.14, -0.45, 10.26], "O65": [5.45, 3.62, 5.12], "O66": [0.21, 10.73, 9.99], "O67": [8.89, 9.77, 1.45], "O68": [9.02, -2.04, 2.27], "O69": [4.41, 5.65, 3.75], "O70": [6.64, -0.77, 1.62], "O71": [-0.5, 9.56, 14.3], "O72": [-0.48, 2.97, 0.3], "O73": [-2.44, 10.33, 10.89], "O74": [-2.66, 11.1, 14.05], "O75": [-1.06, 5.86, 9.65], "O76": [9.3, 0.35, 1.03], "O77": [1.97, 3.11, 1.66], "O78": [3.4, 3.76, 6.96], "O79": [1.06, 7.68, 15.47], "O80": [2.87, 8.23, 11.2], "O81": [6.25, 12.9, 6.28], "W82": [-1.37, 7.89, 5.78], "W83": [4.08, 8.39, 9.59], "W84": [7.8, 10.71, 0.57], "W85": [3.86, 4.46, 5.2], "W86": [0.3, 6.44, 8.84], "W87": [5.02, 11.34, 6.17], "W88": [3.14, 0.95, 10.46], "W89": [7.45, 0.43, 5.83], "W90": [0.37, 7.89, 13.74], "W91": [-0.54, 11.38, 13.96], "W92": [6.66, 1.11, 9.43], "W93": [7.64, 9.24, 4.65], "W94": [8.11, -0.36, 2.34], "W95": [3.12, 11.07, 13.69], "W96": [0.65, 2.07, 1.54], "W97": [-1.53, 11.64, 10.33], "W98": [1.44, 4.02, 11.14], "W99": [1.84, 3.31, 7.85], "W100": [6.46, 2.58, 3.63], "W101": [1.38, 9.58, 10.7], "W102": [4.5, 9.05, 0.44], "W103": [3.37, 8.0, 5.96], "W104": [5.62, 11.82, 9.71], "W105": [5.26, 7.28, 3.53], "W106": [-3.26, 12.57, 14.91], "W107": [5.8, 0.74, 13.03], "Ta108": [3.34, 6.47, 12.02]}}, "gap_in_hse06_ev": 3.94, "gap_in_r2scan_ev": 2.89, "levels": [{"charges": "0/−1", "above_valence_edge_in_hse06_ev": 1.08, "below_conduction_edge_in_hse06_ev": 2.86, "above_valence_edge_in_r2scan_ev": 0.35, "notes_on_hse06": ["Here the spin changes on the atoms beside the Ta, and hardly on the Ta itself."]}, {"charges": "−1/−2", "above_valence_edge_in_hse06_ev": 3.64, "below_conduction_edge_in_hse06_ev": 0.3, "above_valence_edge_in_r2scan_ev": 2.79, "notes_on_hse06": ["Here a carrier lies mainly on the film's atoms beyond the defect's first neighbours at charge −2, in a trap that the film has anyway or that the defect made."]}, {"charges": "−2/−3", "above_valence_edge_in_hse06_ev": 3.68, "below_conduction_edge_in_hse06_ev": 0.26, "above_valence_edge_in_r2scan_ev": 3.02, "notes_on_hse06": ["Here a carrier lies mainly on the film's atoms beyond the defect's first neighbours at charge −2 and −3, in a trap that the film has anyway or that the defect made."]}], "vertical_levels": [{"from_charge": "0", "to_charge": "−1", "above_valence_edge_in_hse06_ev": 3.07, "below_conduction_edge_in_hse06_ev": 0.86}], "states_in_hse06": [{"charge": "0", "unpaired_electrons": 1, "carriers": "on or beside the defect", "lowest_of_the_charges_tried_at_fermi_levels": "below 1.08 eV", "formation_energy_in_r2scan_ev": -0.08, "bonds_of_the_added_Ta": "O at 1.91, O at 1.91, O at 1.92, O at 1.99, O at 2.01, O at 2.21 Å", "atoms_with_most_spin": [{"atom": "O40", "spin": 0.92, "from_the_added_atom_angstrom": 1.9, "bonds": "Ta at 1.91 Å"}], "other_minima": [{"uncorrected_energy_over_this_in_hse06_ev": 0.23, "unpaired_electrons": 1}], "unpaired_electrons_tried_in_either_method": [1], "starts": {"HSE06": 3, "r²SCAN": 8}, "largest_force_ev_per_angstrom": 0.027, "relaxed_positions_of_atoms_that_moved_over_0.15_angstrom": {"O3": [6.9, 2.7, 9.44], "O4": [1.87, 6.86, 13.15], "O6": [2.02, 2.09, 11.4], "O46": [3.01, 4.45, 12.03], "W98": [1.38, 3.9, 11.22], "Ta108": [3.19, 6.35, 11.86]}}, {"charge": "−1", "unpaired_electrons": 0, "lowest_of_the_charges_tried_at_fermi_levels": "above 1.08 eV and below 3.64 eV", "formation_energy_in_r2scan_ev": 0.27, "correction_included_in_hse06_ev": 0.06, "bonds_of_the_added_Ta": "O at 1.71, O at 1.95, O at 2.00, O at 2.03, O at 2.05, O at 2.70 Å", "unpaired_electrons_tried_in_either_method": [0], "starts": {"HSE06": 1, "r²SCAN": 7}, "largest_force_ev_per_angstrom": 0.015, "relaxed_positions_of_atoms_that_moved_over_0.15_angstrom": {"O13": [1.41, 5.69, 10.4], "O17": [1.75, 8.47, 6.2], "O75": [-1.2, 5.94, 9.59]}}, {"charge": "−2", "unpaired_electrons": 1, "carriers": "some trapped elsewhere in the film", "lowest_of_the_charges_tried_at_fermi_levels": "above 3.64 eV and below 3.68 eV", "formation_energy_in_r2scan_ev": 3.06, "correction_included_in_hse06_ev": 0.15, "bonds_of_the_added_Ta": "O at 1.71, O at 1.95, O at 2.00, O at 2.03, O at 2.05, O at 2.70 Å", "atoms_with_most_spin": [{"atom": "W106", "spin": 0.58, "from_the_added_atom_angstrom": 5.1, "bonds": "O at 1.78, O at 1.91, O at 1.95, O at 1.96, O at 2.02, O at 2.12 Å"}], "unpaired_electrons_tried_in_either_method": [1], "starts": {"HSE06": 2, "r²SCAN": 8}, "largest_force_ev_per_angstrom": 0.035, "relaxed_positions_of_atoms_that_moved_over_0.15_angstrom": {"O11": [0.17, 4.01, 12.34], "O13": [1.41, 5.69, 10.4], "O17": [1.76, 8.48, 6.21], "O25": [6.3, 9.58, 0.54], "O75": [-1.21, 5.93, 9.6]}}, {"charge": "−3", "unpaired_electrons": 2, "carriers": "some trapped elsewhere in the film", "lowest_of_the_charges_tried_at_fermi_levels": "above 3.68 eV", "formation_energy_in_r2scan_ev": 6.08, "correction_included_in_hse06_ev": 0.19, "bonds_of_the_added_Ta": "O at 1.72, O at 1.94, O at 2.00, O at 2.03, O at 2.05, O at 2.67 Å", "atoms_with_most_spin": [{"atom": "W106", "spin": 0.59, "from_the_added_atom_angstrom": 5.2, "bonds": "O at 1.78, O at 1.91, O at 1.94, O at 1.95, O at 2.01, O at 2.13 Å"}, {"atom": "W92", "spin": 0.58, "from_the_added_atom_angstrom": 6.8, "bonds": "O at 1.67, O at 1.90, O at 1.97, O at 1.98, O at 2.02 Å"}], "other_minima": [{"uncorrected_energy_over_this_in_hse06_ev": 0.31, "unpaired_electrons": 0}], "unpaired_electrons_tried_in_either_method": [0, 2], "starts": {"HSE06": 4, "r²SCAN": 11}, "largest_force_ev_per_angstrom": 0.021, "relaxed_positions_of_atoms_that_moved_over_0.15_angstrom": {"O13": [1.46, 5.68, 10.36], "O17": [1.8, 8.47, 6.2], "O59": [-1.53, 3.98, 7.55], "W89": [7.3, 0.48, 5.85]}}]}